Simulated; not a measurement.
{"formula": "LiPbBrF2", "space_group": "Cmcm", "property": "band gap", "method": {"name": "HSE06, without phonons or spin–orbit coupling, but for the values that name the coupling", "program": "dft", "known_error": "In our tests on ten halides of Tl or Pb, HSE06 without spin–orbit coupling missed the measured gap by 0.3 eV on average, either way."}, "notes": ["HSE06's band edges were sought on its k-mesh, at points where the ground state's bands lie at or near their edges, and where its own levels pointed to a narrower gap. So a place that symmetry doesn't fix is usually taken from those bands, and is only rough.", "The change that spin–orbit coupling makes to the gap is from HSE06 made self-consistent with it.", "In our tests on five halides of Tl or Pb, HSE06's gap with the coupling was 0.4 to 1.0 eV narrower than the measured one.", "Coordinates of k are in the reciprocal axes of the conventional cell."], "structure": {"cell": {"a": 5.602, "b": 12.415, "c": 5.464}, "sites": [["Li", "4c", 0, 0.023, 0.25], ["Pb", "4c", 0, 0.3822, 0.25], ["Br", "4c", 0, 0.7554, 0.25], ["F", "8e", 0.2387, 0, 0]], "relaxed_in": "r²SCAN", "starting_structure": "a calculated one from the Open Quantum Materials Database"}, "values": {"band_gap_eV": 4.83, "gap_type": "indirect", "valence_top_at": "near k = (0.56, 0, 0)", "conduction_bottom_at": "zone-boundary point k = (0, 1, 0)", "least_direct_gap_eV": 5.17, "least_direct_gap_at": "zone-boundary point k = (0, 1, 0)", "band_gap_with_spin_orbit_eV": 4.24, "least_direct_gap_with_spin_orbit_eV": 4.54}, "ground_state": {"method": "r²SCAN", "program": "dft", "energy_above_hull_meV_per_atom": 57, "band_gap_eV": 4.25, "band_gap_with_spin_orbit_eV": 3.65, "magnetic_order": "none"}, "run_times": {"this_property": ["HSE06 single point with band energies, 2 runs (10 atoms): 6 s (3×3×3 k-mesh, bands at 3 k-points) and 14 s (36 k-points, bands at 6 k-points) on 16 vCPUs.", "HSE06+SOC single point with band energies (10 atoms, 3×3×3 k-mesh, bands at 3 k-points): 65 s on 16 vCPUs (Intel Xeon).", "Together these used 23 vCPU-minutes."]}}